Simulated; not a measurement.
{"formula": "NbRu2Zn", "space_group": "P4/mmm", "property": "electric field gradients and quadrupole couplings", "method": {"name": "r²SCAN", "program": "dft", "known_error": "In our tests on 74 crystals, 83 quadrupole couplings of various elements lay typically 10% from the measured ones, and within 25% four times in five, though small ones can be far off."}, "notes": ["The gradients are for atoms at rest. Vzz is the tensor's principal value of largest size. A coupling is the size of eQVzz/h, for the isotope's tabulated quadrupole moment Q (Stone, IAEA, INDC(NDS)-0833, 2021)."], "caution": "Some of these results are doubtful; see the notes after them.", "values": {"sites": {"Nb": {"Vzz_1e21_V_per_m2": 2.21, "asymmetry": 0.0, "Vzz_axis": "along c (towards a neighbouring Zn)", "isotope": "93Nb", "quadrupole_coupling_size_MHz": 17.1, "highest_NQR_line_MHz": 2.85}, "Ru": {"Vzz_1e21_V_per_m2": -7.13, "asymmetry": 0.0, "isotope": "101Ru", "quadrupole_coupling_size_MHz": 79.3, "highest_NQR_line_MHz": 23.8}, "Zn": {"Vzz_1e21_V_per_m2": -0.54, "asymmetry": 0.0, "isotope": "67Zn", "quadrupole_coupling_size_MHz": 1.58, "highest_NQR_line_MHz": 0.474}}}, "structure": {"cell": {"a": 3.135, "c": 5.92}, "sites": [["Nb", "1a", 0, 0, 0], ["Ru", "2h", 0.5, 0.5, 0.2566], ["Zn", "1b", 0, 0, 0.5]], "relaxed_in": "r²SCAN", "starting_structure": "a calculated one from the Open Quantum Materials Database"}, "ground_state": {"method": "r²SCAN", "program": "dft", "energy_above_hull_meV_per_atom": 0, "magnetic_order": "none"}, "notes_on_the_results": {"notes": ["By Löwdin's projections, Nb's d orbitals hold 4.14 electrons, and dxy + dx²−y² − (dxz + dyz)/2 − dz² is +0.07, with z along the axis of Vzz. These counts move charge from anions to cations, so they compare only between sites with like neighbours, and to about 0.03 electron. A positive imbalance makes Vzz more positive, but uneven p orbitals, which aren't counted, often outweigh it.", "At Ru and Zn, a coarser mesh of k-points may change the gradient by up to a quarter, or by 0.04 × 10²¹ V/m² where it is small."]}, "run_times": {"this_property": ["r²SCAN single point with electric field gradients (4 atoms, 16,848 k-points): 13 s on 16 vCPUs (AMD EPYC).", "r²SCAN single point with electric field gradients (4 atoms, 6,776 k-points): 24 s on 4 vCPUs (AMD EPYC).", "r²SCAN single point (4 atoms, 3,584 k-points): 19 s on 4 vCPUs (AMD EPYC).", "Together these used 6.3 vCPU-minutes."]}}